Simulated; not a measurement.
{"formula": "Rh8GeSb2", "space_group": "Immm", "property": "Bader charges", "method": {"name": "r²SCAN, with Bader's analysis of the density", "program": "our DFT code", "known_error": "In our tests on over 100 crystals, our DFT code's and VASP's mean charges of an element differed by 0.01 e in the median, and by about 0.3 e at most, in perchlorates, where our DFT code's match a calculation with all the electrons."}, "notes": ["Sites are numbered by element in the order of the structure's list, and are given only where an element's atoms differ by 0.05 e or more.", "A Bader charge is not an oxidation state: in a salt it's usually smaller, and in an alloy it also counts how the atoms share the space.", "Our own script averages the atoms' charges, and gives any maximum of the density on a bond between two like atoms of a non-metal or metalloid to those atoms.", "Electrons between the atoms, as in an electride, count as an atom's unless the density has a maximum there.", "The values leave out spin–orbit coupling."], "structure": {"cell": {"a": 3.942, "b": 7.321, "c": 11.872}, "sites": [["Rh", "4g", 0, 0.22, 0], ["Rh", "4i", 0, 0, 0.1751], ["Rh", "8l", 0, 0.2591, 0.333], ["Ge", "2b", 0, 0.5, 0.5], ["Sb", "4j", 0.5, 0, 0.3511]], "relaxed_in": "r²SCAN", "starting_structure": "a calculated one from the Alexandria database"}, "values": {"mean_charges_e": {"Rh": -0.21, "Ge": 0.49, "Sb": 0.58}, "charges_of_unlike_sites_e": {"Rh1": -0.27, "Rh2": -0.1, "Rh3": -0.23}, "mean_basin_volumes_Å3": {"Rh": 15.4, "Ge": 12.0, "Sb": 18.1}}, "ground_state": {"method": "r²SCAN", "program": "our DFT code", "energy_above_hull_meV_per_atom": 67, "magnetic_order": "none"}, "run_times": {"this_property": ["Our DFT code, r²SCAN single point with Bader charges (11 atoms, 540 k-points): 23 s on 4 vCPUs (AMD EPYC)."]}}